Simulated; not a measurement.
{"formula": "Mn3Ge", "space_group": "Pm-3m", "property": "phonon spectrum", "method": {"name": "harmonic phonons by finite displacements in r²SCAN", "program": "The DFT code for the forces and phonopy 4.13 for the interpolation, with our own scripts for the force constants and sums", "known_error": "In our tests on crystals that r²SCAN makes magnetic metals, the highest optical frequency at Γ, without any longitudinal shift, was typically 4% from the measured one and at worst 19% (12 crystals), but it gave a stable ferromagnet (hcp Co) a large imaginary mode in two programs."}, "notes": ["The force constants are from frozen waves at 7 distinct wavevectors, on a superlattice that is at least 10 Å across.", "Its magnetic state has less symmetry than its space group, as has any distortion that comes with it, which can split modes, and where it makes two kinds of one named point, the softer is listed.", "The electrons are smeared by 0.15 eV, which weakens any anomaly that comes from the Fermi surface.", "The sums over the modes are given whether or not the crystal survives to each temperature, and leave out anharmonicity, thermal expansion, the electrons' part and the spins' part.", "The k-points can move a metal's low modes far: in our tests a denser mesh raised one by half in one metal, and made a large imaginary one real in another.", "An instability that the Fermi surface causes between the calculated wavevectors could be missed, as could a weak one to a uniform strain.", "The Debye temperature is that of a Debye spectrum with the same mean frequency, and can lie far from the usual one, which rests on the sound waves.", "The dispersion's lines are in the reciprocal axes of the conventional cell, and run from Γ up to the wave that doubles the primitive cell. A point with * is interpolated, which is least sure for the lowest branches, and can make a real mode imaginary. The moments make some equivalent directions unlike. Each line is only one of those, and its indices don't say which.", "The remaining notes are on the crystal's structure and ground state.", "A real form can lie above another if it is made at high pressure or temperature. DFT can also misrank two forms, as r²SCAN puts rutile above anatase, and hcp Co above bcc.", "A non-collinear magnetic order, of which none was calculated, may be lower.", "r²SCAN can give a metal moments that are too large, or that the real one lacks, and can choose the wrong order.", "r²SCAN's large moments on Mn made several metals' volumes over 5% too large in our tests."], "caution": "The crystal's structure or ground state is in some doubt; see the notes after the results.", "structure": {"cell": {"a": 3.809}, "sites": [["Mn", "3c", 0, 0.5, 0.5], ["Ge", "1a", 0, 0, 0]], "relaxed_in": "r²SCAN", "starting_structure": "a calculated one from the Materials Project"}, "values": {"has_imaginary_modes": false, "highest_frequency_cm-1": 283, "optical_frequencies_at_gamma_cm-1": [184, 184, 184, 190, 213, 213, 268, 277, 277], "frequencies_at_zone_boundary_cm-1": {"M": [102, 104, 144, 151, 152, 199, 210, 213, 213, 223, 238, 242], "R": [116, 116, 134, 145, 145, 148, 153, 153, 261, 261, 282, 283], "X": [117, 117, 157, 157, 159, 173, 181, 196, 219, 219, 266, 266]}, "dispersion_cm-1": {"(ζ, 0, 0)": {"ζ = 0": [0, 0, 0, 184, 184, 184, 190, 213, 213, 268, 277, 277], "ζ = 1/8*": [37, 38, 51, 180, 184, 185, 192, 211, 212, 265, 271, 274], "ζ = 1/4*": [74, 75, 99, 171, 179, 184, 198, 207, 214, 254, 259, 266], "ζ = 3/8*": [106, 109, 140, 158, 165, 183, 203, 208, 221, 230, 248, 256], "ζ = 1/2": [131, 131, 134, 149, 167, 191, 199, 203, 218, 226, 242, 249]}, "(ζ, ζ, 0)": {"ζ = 0": [0, 0, 0, 184, 184, 184, 190, 213, 213, 268, 277, 277], "ζ = 1/8*": [41, 53, 79, 179, 183, 185, 191, 207, 214, 263, 264, 273], "ζ = 1/4*": [78, 104, 144, 171, 174, 182, 185, 192, 229, 241, 248, 266], "ζ = 3/8*": [108, 143, 148, 149, 161, 181, 191, 201, 224, 227, 246, 264], "ζ = 1/2": [118, 139, 139, 147, 161, 191, 191, 207, 218, 218, 249, 268]}, "(ζ, ζ, ζ)": {"ζ = 0": [0, 0, 0, 184, 184, 184, 190, 213, 213, 268, 277, 277], "ζ = 1/8*": [49, 54, 96, 175, 181, 185, 191, 210, 212, 259, 263, 272], "ζ = 1/4": [91, 98, 152, 156, 171, 173, 197, 201, 202, 245, 252, 269], "ζ = 3/8*": [116, 124, 134, 149, 152, 157, 162, 167, 246, 255, 269, 277], "ζ = 1/2": [116, 116, 134, 145, 145, 148, 153, 153, 261, 261, 282, 283]}}, "density_of_states": {"bin_width_cm-1": 20, "percent_of_modes": [0, 0, 1, 2, 3, 7, 8, 13, 15, 11, 10, 9, 13, 8, 0]}, "mean_frequency_cm-1": 184, "mean_frequency_by_element_cm-1": {"Mn": 192, "Ge": 161}, "debye_temperature_of_the_mean_frequency_K": 353, "widest_gap_cm-1": 0, "zero_point_energy_meV_per_atom": 34.2, "vibrational_free_energy_meV_per_atom": {"50 K": 34, "100 K": 31, "200 K": 16, "298 K": -10, "600 K": -134, "1000 K": -356}, "vibrational_entropy_J_per_K_mol_atoms": {"50 K": 1.8, "100 K": 8.4, "200 K": 21.1, "298 K": 30.1, "600 K": 46.9, "1000 K": 59.5}, "isochoric_heat_capacity_J_per_K_mol_atoms": {"50 K": 4.9, "100 K": 14.4, "200 K": 21.4, "298 K": 23.3, "600 K": 24.5, "1000 K": 24.8}, "isochoric_specific_heat_at_298_K_J_per_g_K": 0.392, "mean_on_site_force_constant_N_per_m": {"Mn": 128, "Ge": 120}, "rms_displacement_along_one_axis_at_298_K_Å": {"Mn": 0.077, "Ge": 0.075}, "rms_displacement_along_one_axis_at_0_K_Å": {"Mn": 0.043, "Ge": 0.04}}, "ground_state": {"method": "r²SCAN", "program": "dft", "energy_above_hull_meV_per_atom": 21, "magnetic_order": "antiferromagnetic"}, "notes_on_the_results": {"notes": ["The zone's boundary is listed only where a wave doubles the cell. The softest mode there has 60% of its kinetic energy on Mn and 40% on Ge. Mn moves furthest.", "The spectrum has no gap wider than 6 cm⁻¹.", "The forces are those of its calculated antiferromagnetic order at 0 K.", "The remaining notes are on the crystal's structure and ground state.", "Another structure of this formula, one from our own calculations in space group I4/mmm, lies 15 meV per atom below the crystal.", "In its magnetic order, a distortion strains the crystal by up to 1.4% and shifts atoms by up to 0.07 Å, which is averaged out in the structure that is given."]}, "run_times": {"this_property": ["r²SCAN single point, 22 runs (spin-polarised): from 21 s (8 atoms, 1,536 k-points) to 2.4 min (16 atoms, 768 k-points) on 16 vCPUs (AMD EPYC), summing to 31 min.", "r²SCAN single point, 7 runs (32 atoms, 384 k-points, spin-polarised): 2.9 to 3.5 min each on 32 vCPUs (AMD EPYC), summing to 22 min.", "phonopy, phonon spectrum and thermal properties from given force constants (4 atoms): 1 s on 4 vCPUs (AMD EPYC).", "phonopy, phonon density of states from given force constants (4 atoms): 2 s on 4 vCPUs (AMD EPYC).", "phonopy, phonon dispersion from given force constants (4 atoms): 1 s on 4 vCPUs (AMD EPYC).", "Together these used 20 vCPU-hours."]}}